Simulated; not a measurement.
{"formula": "K3NaOs2O9", "space_group": "P6_3/mmc", "property": "plasma frequency and Fermi velocity", "method": {"name": "r²SCAN", "program": "The DFT code and BoltzTraP2 26.3.1", "known_error": "In our tests on 28 metals, its plasma frequencies missed the measured ones by 13% in the median and were mostly too high, most of all in the magnets Fe and FeSn, at 1.7 and 2.6 times the measured."}, "notes": ["BoltzTraP2 interpolated the bands from 320 irreducible k-points. The sums over the Fermi surface are at 300 K, without spin–orbit coupling, averaged over magnetic domains. The plasma frequency is Drude's, unscreened. All electrons are taken to have one mean free path λ, which isn't calculated. Correlations that make electrons heavier are left out.", "These are the figures of the magnetic order that is given, and can change much with that order.", "The remaining notes are on the crystal's structure and ground state.", "Without a U, r²SCAN can turn an insulating oxide or halide with moments into a metal.", "The magnetic orders were compared without spin–orbit coupling, which is strong on Os, and can change which is lowest.", "r²SCAN can give a metal moments that are too large, or that the real one lacks, and can choose the wrong order."], "caution": "Some of these results are doubtful; see the notes after them.", "structure": {"cell": {"a": 5.971, "c": 14.316}, "sites": [["K", "2b", 0, 0, 0.25], ["K", "4f", "1/3", "2/3", 0.1061], ["Na", "2a", 0, 0, 0], ["Os", "4f", "1/3", "2/3", 0.6496], ["O", "6h", 0.531, 0.062, 0.25], ["O", "12k", 0.1814, 0.3628, 0.5912]], "relaxed_in": "r²SCAN", "starting_structure": "a measured one from the Crystallography Open Database"}, "values": {"plasma_frequency_eV": 0.37, "rms_fermi_velocity_1e5_m_per_s": 0.96, "resistivity_times_mean_free_path_1e-16_ohm_m2": 383, "lowest_plasma_frequency_eV": 0.24, "highest_plasma_frequency_eV": 0.54, "resistivity_times_mean_free_path_along_best_axis_1e-16_ohm_m2": 204, "resistivity_times_mean_free_path_along_worst_axis_1e-16_ohm_m2": 683}, "ground_state": {"method": "r²SCAN", "program": "dft", "energy_above_hull_meV_per_atom": 0, "magnetic_order": "antiferromagnetic", "kind_of_order_is_decided_in_this_method": false}, "notes_on_the_results": {"notes": ["The plasma frequency is 0.24 eV in the ab plane and 0.54 along c, with a root mean square of 0.37. On their own k-mesh, these sums have 0.083 states per eV and atom at the Fermi level.", "The resistivity times λ is 683 × 10⁻¹⁶ Ω m² in the ab plane and 204 along c, with a harmonic mean of 383.", "A plasma frequency under 0.2 eV may be mostly the k-mesh's noise.", "In this method it has few carriers, whose number rests on a slight overlap of the bands, so these figures are only rough.", "The remaining notes are on the crystal's structure and ground state.", "The magnetic order is undecided, since the lowest states are too close to rank with confidence.", "In its magnetic order, a distortion strains the crystal by up to 0.5% and shifts atoms by up to 0.09 Å, which is averaged out in the structure that is given.", "Spin–orbit coupling takes the ground state's density of states at the Fermi level from 0.13 to 0.21 per eV per atom."]}, "run_times": {"this_property": ["r²SCAN single point with band energies, 7 runs (60 atoms, 200 k-points, spin-polarised): from 3.2 min (bands at 26 k-points) to 11 min (bands at 320 k-points) on 16 vCPUs (AMD EPYC), summing to 46 min.", "BoltzTraP2, band interpolation and Boltzmann transport, 4 runs (60 atoms, 22 bands): from 3 s (26 irreducible k-points) to 4 s (320 irreducible k-points) on 4 vCPUs (AMD EPYC), summing to 14 s.", "Together these used 12 vCPU-hours."]}}